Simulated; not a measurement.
{"title": "A matched pair for the selective deposition of Mo: Mo(CO)₆, with BuNH₂ as the inhibitor, on Mo(110) and on Si₃N₄", "precursor": "Mo(CO)₆ [hexacarbonylmolybdenum]", "inhibitor": "BuNH₂ [butylamine]", "co-reactant": "H₂ [hydrogen]", "series": ["Selective deposition: Mo(CO)₆ [hexacarbonylmolybdenum], after each inhibitor, on two surfaces. The first is bare Mo(110), and the second is amorphous Si₃N₄ with 4.3 NH₂ and 4.3 NH per nm²"], "method": "Plane-wave PAW DFT, on periodic slabs. Learned potentials quenched any glass and proposed the poses and paths, and r²SCAN+rVV10 refined the lowest, so it gives the structures, bond lengths and charges. The other functionals' energies are single points on those structures, with hybrids only where the slab has a gap. A lower pose or path may exist, and only a few sorts of first reaction were searched. On a layer those were up to three sorts at what is left of the surface, and one attack on the inhibitor.", "known_errors": "Such calculations failed our test of whether they predict a measured selectivity. A kinetic rule, which we fixed beforehand, turned their energies into a call of growth on one surface, on the other, or with no selectivity. It was right for 22 of 50 published cases (44%), where always saying “no selectivity” is right for 25. Of the 25 selective cases it got 6 and had 3 backwards, and it called 9 of the other 25 selective. Where all the functionals agreed it was right for 19 of 38. On 24 further cases it got 11, as does that same guess. This tests the slabs, the energies and that rule together, and says nothing of any one energy's accuracy. The simpler comparisons of rates that are given here weren't tested themselves, and neither they nor the methods' agreement should be read as a forecast of whether or where a film grows. Each surface is one small, ideal patch, which is taken to stay as it is. A rate is that of the most reactive site that was found, however scarce, so a face with few such sites can seem as reactive as one with many. Steps, grain boundaries, dirt, later reactions, the precursor's decomposition in the gas and the growth of nuclei are left out, so a ratio of first steps' rates isn't a film's selectivity. This method's transition states missed our check against measurements: r²SCAN+rVV10 put 18 of 19, mostly of small molecules on silicon and metals, lower against the gas than experiments do, and was off by 0.38 eV on average (76% of their mean size, or 3.7 decades in a rate at 250 °C), and rev-vdW-DF2 by 0.30 eV (59%). A second check judged r²SCAN+rVV10's mean errors by pass marks that we fixed beforehand. Its measurements are mostly of small molecules, and its desorptions mostly of weakly bound ones, near 200 K. The 55 free-energy barriers to desorption from metals were 22% off, mostly too high, which passes, but is no better than guessing one value for all (rev-vdW-DF2 was 30% off, mostly too low, and misses). Without Au and Ag r²SCAN+rVV10's error is 32%, which would miss. The 31 on bare oxides and graphite were 18% off, which passes (rev-vdW-DF2 was 29% off, and misses). The 20 prefactors of desorption were 1.5 decades off, mostly too high, which only just passes, but is no better than guessing one value for all. The 16 free-energy barriers to a first reaction on metals were 26% off, mostly too low, which misses (rev-vdW-DF2 was 26% off, mostly too low, and misses). The 14 free-energy barriers to a layer's decomposition on metals were 51% off, mostly too high, which misses, and is no better than guessing one value for all (rev-vdW-DF2 was 50% off, and misses). The worst was four times too high, in a perfect layer that left its fragments no free site, and 3 more layers gave no value. The 10 chances that a precursor reacts at a collision were 4.2 decades off, too high in 8, which misses, and is no better than guessing one value for all (rev-vdW-DF2 was 4.0 decades off, too high in 8, and misses). About half of those references are our estimates from the dose that saturates a face, whereas the calculation is for its best site. The 12 chances that H₂ or CH₄ reacts at a collision with a metal were 1.6 decades off, too high in 12, which passes (rev-vdW-DF2 was 1.0 decades off, too high in 10, and passes). The 43 full layers' densities were 27% off, which misses. On metals the outcome was right for 42 of 43 molecules that react on heating, and 18 of 27 that leave whole, which misses. Another 5 of its slowest cases hadn't ended. No rate was checked for a precursor of Mo, Ru or Hf, on a native oxide, or for any precursor on a layer. The Si₃N₄ slab isn't in its lowest form. The values here count from the slab as it was prepared, unless they say otherwise.", "definitions": "Energies are electronic ones, in eV, with no zero-point term. A binding energy, a top and a reaction energy count from the surface and the molecule apart, and are negative where they lie lower. A reaction's top is its highest saddle, or what stands in for one, and its products may lie higher still. Its barrier is that top above the whole molecule's bound state, as it's given. No barrier was searched between that state and the gas or a path's start, so the desorption barrier is taken as the binding's size. A reaction's values are those of the site where its path was followed, and its product may lie lower at another. A table of the fastest reaction's rates takes each method's own fastest at each temperature. But on a layer each reaction's way in from the gas was followed too, and gives the top where it's the harder step. A layer's loss counts from the intact layer, with any co-reactant apart. It's that of one of the better-held molecules, so a weaker one may go sooner, and the last ones later. A method that has no value for it is given r²SCAN+rVV10's in the fates. Those and the uptakes are a freshly dosed layer's, before any co-reactant. A star marks what is bound to the surface, and ·H a molecule or ligand that has taken up a hydrogen.", "rates": {"about": "Rates are by transition-state theory, from each named method's energies on r²SCAN+rVV10's structures, with a value for each temperature. The spread is the range of the methods' logarithms. rev-vdW-DF2 and optB88-vdW are close kin, so their agreement shows little. Gases are ideal, with their translation, rigid rotation, symmetry number and spin. Calculated vibrations are r²SCAN+rVV10's harmonic ones, of the whole molecule and of the surface's light atoms that it engages. A small imaginary one counts as real, and any under 50 cm⁻¹ is raised to that. Estimated vibrations come from a rule of ours, which turns a gas's rigid motions into soft vibrations and is fitted to calculated ones, so their prefactors are only typical ones. On 919 calculated states, most of them outside that fit, it misses the free energy's thermal part by 12% on average (about 13-fold in a rate at 280 °C), and by far more with bulky ligands, so it's shifted to match a like calculated state where there is one. For a bulky precursor that is bonded or reacting on an insulator's layer, that shift instead comes from fits of ours to how tightly its structure is held, made on about 4,000 calculated states. With each face left out in turn, they miss those states' thermal part by 5% on average (about threefold in a rate at 250 °C). They're less sure in the most crowded states, and at a top that is no saddle. On a conductor's layer the same fits are used, and are less sure, since they were made on insulators. They're corrected there by half of their mean miss on the clean face, for that precursor or else for others. Every site is taken to cover 0.2 nm², to match the calculated one, to ignore its neighbours and to trap each molecule that strikes it while it's empty. Desorption follows from that by detailed balance. “At once” marks a constant over kT/h, about 10¹³ s⁻¹, where this theory fails and no spread is given. A reaction's rate is how fast an unreacted site is converted for good, if that were its only reaction. A product can fall back until its by-product leaves, or until a further step uses it up, which is assumed to take a second. Only the time that a site spends unreacted is counted, so a rate can exceed that step's. A layer's group that leaves as a molecule counts as lost only once it's in the gas. An H atom that splits off an arriving molecule on a metal is assumed not to return. The rate includes the wait for a molecule, so it can't exceed the collisions, and methods that all reach that limit may still differ on the barrier. Tunnelling, other conformers and a weakly bound molecule's free gliding are left out, so the spread isn't the whole error. These are single steps on an ideal face, and not rates of growth.", "celsius": [150, 250, 350], "pressures_Pa": {"precursor": 10, "inhibitor": 100, "co-reactant": 100}}, "surfaces": {"Mo(110)": {"is": "bare Mo(110)", "work_function_eV": {"r²SCAN+rVV10": 4.74}}, "Si₃N₄": {"is": "amorphous Si₃N₄ with 4.3 NH₂ and 4.3 NH per nm²", "note": "This is one patch of 1.2 nm² of one glass, whose sites differ from each other and from other patches'. Its top has tetrahedra that share an edge, which may be unusually reactive.", "slab's_band_edges_from_the_vacuum_eV": {"r²SCAN+rVV10": {"highest_filled": -4.53, "lowest_empty": -0.76}, "HSE06-D3(BJ)": {"highest_filled": -5.15, "lowest_empty": -0.75}}}}, "precursor_on_the_clean_surfaces": {"Mo(110)": {"cell": "1.12 nm², 64 atoms before the gas, 3×3 k-points and 540 eV", "doubts": ["Some of these results are doubtful; see the notes after them."], "whole_molecule": {"held_by": "9 bonds between its C and the face's Mo, 4 bonds between its Mo and the face's Mo and 5 bonds between its O and the face's Mo", "shortest_distances_Å": {"its C to the face's Mo": 2.02, "its Mo to the face's Mo": 2.69, "its O to the face's Mo": 2.12}, "its_most_stretched_bond": "Mo–C, by 22%", "bader_charge_of_the_bound_molecule_e": -3.18, "binding_energy_eV": {"r²SCAN+rVV10": -5.35, "rev-vdW-DF2": -4.77, "optB88-vdW": -4.51, "spread": "0.84 eV (16%)"}, "vibrations": "calculated", "desorption": {"log10_prefactor_per_second_at_250_C": 20.0, "log10_rate_constant_per_second": {"r²SCAN+rVV10": [-44.3, -32.0, -23.7], "rev-vdW-DF2": [-37.4, -26.4, -19.0], "optB88-vdW": [-34.3, -23.9, -16.9], "spread": [10.0, 8.1, 6.8]}}}, "fastest_reaction_by_r²SCAN+rVV10_at_250_C": {"equation": "Mo(CO)₆ → Mo(CO)₅* + CO*", "doubts": ["Some of these results are doubtful; see the notes after them."], "sort": "scission of its Mo–CO bond", "lengths_at_its_top_Å": {"Mo–C, parting": 2.7}, "bader_charge_of_the_gas's_atoms_at_its_end_e": -3.06, "reaction_energy_eV": {"r²SCAN+rVV10": -5.92, "rev-vdW-DF2": -5.3, "optB88-vdW": -5.03, "spread": "0.89 eV (15%)"}, "vibrations": "calculated", "log10_prefactor_per_second_at_250_C": 12.5, "notes_on_the_results": {"doubts": ["One of its bonds parts where no saddle was located, so its saddle is that of another stage.", "Its reaction energy is that of a lower form of the product, to which no way was calculated."]}}, "notes_on_the_results": {"doubts": ["The bound molecule has a bond far longer than in the gas (Mo–C, by 22%), so it's only loosely called whole."]}}, "Si₃N₄": {"whole_molecule": {"held_by": "1 hydrogen bond between its O and the face's H", "shortest_distances_Å": {"its O to the face's H": 2.25}, "bader_charge_of_the_bound_molecule_e": -0.04, "binding_energy_eV": {"r²SCAN+rVV10": -0.55, "rev-vdW-DF2": -0.41, "optB88-vdW": -0.62, "HSE06-D3(BJ)": -0.67, "ωB97M-V": -0.6, "spread": "0.26 eV (47%)"}, "vibrations": "calculated", "desorption": {"log10_prefactor_per_second_at_250_C": 16.8, "log10_rate_constant_per_second": {"r²SCAN+rVV10": [11.6, 12.6, "at once"], "rev-vdW-DF2": ["at once", "at once", "at once"], "optB88-vdW": [10.7, 11.9, 12.7], "HSE06-D3(BJ)": [10.1, 11.4, 12.3], "ωB97M-V": [10.9, 12.1, 12.8]}}}, "fastest_reaction_by_r²SCAN+rVV10_at_250_C": {"equation": "Mo(CO)₆ → Mo(CO)₅* + CO", "sort": "loss of its CO to the gas", "lengths_at_its_top_Å": {"Mo–C, parting": 2.66, "Mo–N, forming": 2.89}, "reaction_energy_with_the_by_product_in_the_gas_eV": {"r²SCAN+rVV10": -0.04, "rev-vdW-DF2": 0.04, "optB88-vdW": -0.15, "HSE06-D3(BJ)": -0.2, "ωB97M-V": -0.19, "spread": "0.24 eV"}, "desorption_barrier_of_the_by_product_eV": {"r²SCAN+rVV10": 0.32, "rev-vdW-DF2": 0.29, "optB88-vdW": 0.37, "HSE06-D3(BJ)": 0.35, "ωB97M-V": 0.32, "spread": "0.08 eV (25%)"}, "vibrations": "calculated", "log10_prefactor_per_second_at_250_C": 12.6}, "other_reactions": [{"equation": "Mo(CO)₆ → MoC₆O₆(NH₂)*, with what it took from the face in brackets", "doubts": ["Some of these results are doubtful; see the notes after them."], "r²SCAN+rVV10": {"reaction_energy_eV": -0.6}, "notes_on_the_results": {"doubts": ["Its reaction energy is that of a lower form of the product, to which no way was calculated."]}}]}}, "inhibitor_on_the_clean_surfaces": {"Mo(110)": {"cell": "1.12 nm², 64 atoms before the gas, 3×3 k-points and 510 eV", "whole_molecule": {"held_by": "1 bond between its N and the face's Mo", "shortest_distances_Å": {"its N to the face's Mo": 2.3}, "bader_charge_of_the_bound_molecule_e": -0.02, "binding_energy_eV": {"r²SCAN+rVV10": -1.66, "rev-vdW-DF2": -1.5, "optB88-vdW": -1.57, "spread": "0.16 eV (10%)"}, "vibrations": "calculated", "desorption": {"log10_prefactor_per_second_at_250_C": 17.9, "log10_rate_constant_per_second": {"r²SCAN+rVV10": [-1.1, 2.6, 5.0], "rev-vdW-DF2": [0.8, 4.1, 6.3], "optB88-vdW": [0.1, 3.5, 5.8], "spread": [1.9, 1.5, 1.3]}}}, "fastest_reaction_by_r²SCAN+rVV10_at_250_C": {"equation": "BuNH₂ → C₄H₁₀N* + H*, by C–H scission", "doubts": ["Some of these results are doubtful; see the notes after them."], "sort": "scission of one of its C–H bonds", "lengths_at_its_top_Å": {"C–H, parting": 1.52}, "bader_charge_of_the_gas's_atoms_at_its_end_e": -1.0, "vibrations": "calculated", "log10_prefactor_per_second_at_250_C": 12.4, "notes_on_the_results": {"doubts": ["By r²SCAN+rVV10 at 250 °C its H could return within a second, so its rate holds only if that H is carried off."]}}, "other_reactions": [{"equation": "BuNH₂ → C₄H₁₀N* + H*, by N–H scission"}]}, "Si₃N₄": {"whole_molecule": {"held_by": "1 bond between its N and the face's Si and 1 hydrogen bond between its H and the face's N", "shortest_distances_Å": {"its N to the face's Si": 2.08, "its H to the face's N": 2.15}, "bader_charge_of_the_bound_molecule_e": 0.0, "binding_energy_eV": {"r²SCAN+rVV10": -0.91, "rev-vdW-DF2": -0.82, "optB88-vdW": -0.95, "HSE06-D3(BJ)": -0.92, "ωB97M-V": -0.92, "spread": "0.13 eV (14%)"}, "vibrations": "calculated", "desorption": {"log10_prefactor_per_second_at_250_C": 18.4, "log10_rate_constant_per_second": {"r²SCAN+rVV10": [9.2, 11.0, 12.2], "rev-vdW-DF2": [10.4, 11.9, 12.9], "optB88-vdW": [8.8, 10.6, 11.9], "HSE06-D3(BJ)": [9.2, 11.0, 12.2], "ωB97M-V": [9.2, 10.9, 12.1], "spread": [1.6, 1.3, 1.0]}}}, "fastest_reaction_by_r²SCAN+rVV10_at_250_C": {"equation": "BuNH₂ → C₄H₁₁N*, with new covalent bonds, with further changes of bonds", "doubts": ["Some of these results are doubtful; see the notes after them."], "sort": "a reaction in which the face's N–Si bond parts", "lengths_at_its_top_Å": {"N–Si, parting": 2.35, "N–Si, forming": 2.24}, "bader_charge_of_the_gas's_atoms_at_its_end_e": -0.01, "vibrations": "calculated", "log10_prefactor_per_second_at_250_C": 13.2, "notes_on_the_results": {"doubts": ["Bonds other than its own changed too, and the energies include that.", "Its reaction energy is that of a lower form of the product, to which no way was calculated."]}}, "other_reactions": [{"equation": "BuNH₂ → C₄H₁₀N* + H*, by N–H scission, opening one of the face's Si–N bonds", "notes_on_the_results": {"doubts": ["At 250 °C its product mostly falls back."]}}, {"equation": "NH₂* + BuNH₂ → C₄H₁₀N* + NH₃", "doubts": ["Some of these results are doubtful; see the notes after them."], "r²SCAN+rVV10": {"reaction_energy_with_the_by_product_in_the_gas_eV": -0.2}, "notes_on_the_results": {"doubts": ["A stretch of its way has no located saddle, and a higher one may lie there."]}}]}}, "inhibitor_layers": {"Mo(110)": {"form": "a layer of C₄H₁₀N from BuNH₂, held by N–Mo bonds (BuNH₂ → C₄H₁₀N* + ½ H₂)", "molecules_in_the_cell": 9, "molecules_per_nm2": 5.9, "height_Å": 7.3, "bonds_to_the_face": {"N–Mo": {"for_each_molecule": 2.0, "mean_Å": 2.19}}, "share_of_the_face_hidden_from_above": 1.0, "widest_opening_from_above_Å": 0.1, "widest_opening_with_one_missing_Å": 0.8, "energy_of_adding_the_first_eV": {"r²SCAN+rVV10": -1.77, "rev-vdW-DF2": -1.66, "optB88-vdW": -1.71, "spread": "0.11 eV (6%)"}, "loss_by_heat": {"equation": "C₄H₁₀N* → C₄H₉* + HN*", "doubts": ["Some of these results are doubtful; see the notes after them."], "reaction_energy_eV": {"r²SCAN+rVV10": -0.58, "rev-vdW-DF2": -0.39, "optB88-vdW": -0.3, "spread": "0.28 eV (48%)"}, "vibrations": "calculated and estimated", "log10_rate_of_crossing_its_top_per_molecule_per_second": {"r²SCAN+rVV10": [-1.7, 1.2, 3.3], "rev-vdW-DF2": [-1.0, 1.8, 3.8], "optB88-vdW": [-1.3, 1.5, 3.5], "spread": [0.7, 0.6, 0.5]}, "notes_on_the_results": {"doubts": ["In C₄H₁₀N* → C₄H₉* + HN* nothing was followed to the gas. Its products were reached by no joined path, and may still lie far above their lowest places. So the molecule may decompose nearly as fast as it crosses that top.", "Its reaction energy is that of a lower form of the product, to which no way was calculated.", "The layer is crowded, in that its weakest molecule gains 0.5 eV less than a lone one in r²SCAN+rVV10. Any one molecule's loss can relieve that, so a fast loss may only thin the layer.", "The products of C₄H₁₀N* → C₄H₉* + HN* were found at another of the layer's molecules than its top, and are listed with the first one's numbers."]}}}, "Si₃N₄": {"doubts": ["Some of these results are doubtful; see the notes after them."], "height_Å": 4.5, "bonds_to_the_face": {"N–Si": {"for_each_molecule": 1.0, "mean_Å": 2.02}}, "hydrogen_bonds": {"its N–H to the face's N": {"for_each_molecule": 1.0, "mean_Å": 2.07}}, "share_of_the_face_hidden_from_above": 0.51, "widest_opening_from_above_Å": 5.2, "widest_opening_with_one_missing_Å": 8.0, "face's_protons_left_in_the_cell": {"N–H": 15}, "energy_of_adding_the_first_eV": {"r²SCAN+rVV10": -1.47, "rev-vdW-DF2": -1.35, "optB88-vdW": -1.51, "HSE06-D3(BJ)": -1.39, "ωB97M-V": -1.4, "spread": "0.16 eV (11%)"}, "loss_by_heat": {"equation": "C₄H₁₁N* → C₄H₈ + H₂N* + H*", "doubts": ["Some of these results are doubtful; see the notes after them."], "reaction_energy_with_the_by_product_in_the_gas_eV": {"r²SCAN+rVV10": 0.42, "rev-vdW-DF2": 0.4, "optB88-vdW": 0.5, "HSE06-D3(BJ)": 0.58, "ωB97M-V": 0.41, "spread": "0.18 eV (43%)"}, "vibrations": "calculated", "log10_rate_per_molecule_per_second": {"r²SCAN+rVV10": [-5.8, -2.3, 0.0], "rev-vdW-DF2": [-5.3, -1.9, 0.4], "optB88-vdW": [-5.5, -2.1, 0.2], "HSE06-D3(BJ)": [-7.1, -3.4, -0.9], "ωB97M-V": [-6.8, -3.1, -0.7], "spread": [1.8, 1.5, 1.3]}, "notes_on_the_results": {"doubts": ["Another proposed path, which might be lower, came to nothing in DFT.", "The layer is crowded, in that its weakest molecule gains 0.8 eV less than a lone one in r²SCAN+rVV10. Any one molecule's loss can relieve that, so a fast loss may only thin the layer."]}}, "notes_on_the_results": {"doubts": ["The layer that we call full hides 51% of the face, not counting the face's own groups, and has an opening 5.2 Å wide. Molecules in another form might fill that."]}}}, "precursor_on_a_full_layer": {"Mo(110)": {"note": "These take the layer as given, though r²SCAN+rVV10 doesn't show it to stay at 250 or 350 °C.", "cell": "1.54 nm², with 223 atoms in the slab and its layer, 2×2 k-points and a cutoff of 540 eV", "not_searched": ["No attack on the inhibitor was searched, since none of the usual sorts suits it and this precursor."], "whole_molecule": {"held_by": "no bond or hydrogen bond, going by distances", "shortest_distances_Å": {"its O to an inhibitor's H": 2.6}, "height_of_its_Mo_above_the_undisturbed_layer's_highest_heavy_atom_Å": 3.6, "bader_charge_of_the_bound_molecule_e": -0.08, "binding_energy_eV": {"r²SCAN+rVV10": -0.4, "rev-vdW-DF2": -0.31, "optB88-vdW": -0.5, "spread": "0.19 eV (48%)"}, "vibrations": "estimated", "desorption": {"log10_rate_constant_per_second": {"r²SCAN+rVV10": ["at once", "at once", "at once"], "rev-vdW-DF2": ["at once", "at once", "at once"], "optB88-vdW": [11.8, 12.7, "at once"]}}}}, "Si₃N₄": {"note": "These take the layer as given, though r²SCAN+rVV10 doesn't show it to stay at 150 or 350 °C.", "not_searched": ["No attack on the inhibitor was searched, since none of the usual sorts suits it and this precursor."], "whole_molecule": {"held_by": "no bond or hydrogen bond, going by distances", "shortest_distances_Å": {"its O to the face's H": 2.45}, "height_of_its_Mo_above_the_undisturbed_layer's_highest_heavy_atom_Å": 0.8, "bader_charge_of_the_bound_molecule_e": -0.05, "binding_energy_eV": {"r²SCAN+rVV10": -0.58, "rev-vdW-DF2": -0.47, "optB88-vdW": -0.78, "HSE06-D3(BJ)": -0.63, "ωB97M-V": -0.66, "spread": "0.31 eV (53%)"}, "vibrations": "estimated", "desorption": {"log10_prefactor_per_second_at_250_C": 16.4, "log10_rate_constant_per_second": {"r²SCAN+rVV10": [10.8, 11.9, 12.6], "rev-vdW-DF2": [12.1, 12.9, "at once"], "optB88-vdW": [8.4, 10.0, 11.0], "HSE06-D3(BJ)": [10.2, 11.4, 12.2], "ωB97M-V": [9.9, 11.2, 12.0], "spread": [3.7, 2.9, null]}}}, "fastest_reaction_by_r²SCAN+rVV10_at_250_C": {"equation": "Mo(CO)₆ → Mo(CO)₅* + CO", "sort": "loss of its CO to the gas", "lengths_at_its_top_Å": {"Mo–C, parting": 2.78, "Mo–N, forming": 2.84}, "reaction_energy_with_the_by_product_in_the_gas_eV": {"r²SCAN+rVV10": -0.01, "rev-vdW-DF2": 0.11, "optB88-vdW": -0.16, "HSE06-D3(BJ)": -0.15, "ωB97M-V": -0.15, "spread": "0.27 eV"}, "desorption_barrier_of_the_by_product_eV": {"r²SCAN+rVV10": 0.25, "rev-vdW-DF2": 0.23, "optB88-vdW": 0.32, "HSE06-D3(BJ)": 0.25, "ωB97M-V": 0.26, "spread": "0.09 eV (36%)"}, "vibrations": "calculated and estimated", "log10_prefactor_per_second_at_250_C": 12.5, "notes_on_the_results": {"doubts": ["The search met a form of the layer that lies 0.20 eV below the one that it was given, and its energies count from that."]}}, "other_reactions": [{"equation": "Mo(CO)₆ → MoC₆O₆(NH₂)*, with what it took from the face in brackets", "doubts": ["Some of these results are doubtful; see the notes after them."], "r²SCAN+rVV10": {"reaction_energy_eV": -0.74}, "notes_on_the_results": {"doubts": ["At 250 °C its product mostly falls back.", "Other bonds changed too, or an inhibitor was pushed up, and the energies include that."]}}]}}, "precursor_on_a_layer_with_one_molecule_missing": {"Mo(110)": {"note": "These take the layer as given, though r²SCAN+rVV10 doesn't show it to stay at 250 or 350 °C.", "cell": "1.54 nm², with 208 atoms in the slab and its layer, 2×2 k-points and a cutoff of 540 eV", "not_searched": ["No attack on the inhibitor was searched, since none of the usual sorts suits it and this precursor.", "The products of scission of its Mo–CO bond didn't keep their bonds as DFT relaxed them."], "whole_molecule": {"held_by": "no bond or hydrogen bond, going by distances", "shortest_distances_Å": {"its O to an inhibitor's H": 2.58}, "height_of_its_Mo_above_the_undisturbed_layer's_highest_heavy_atom_Å": 2.1, "bader_charge_of_the_bound_molecule_e": -0.07, "binding_energy_eV": {"r²SCAN+rVV10": -0.53, "rev-vdW-DF2": -0.4, "optB88-vdW": -0.66, "spread": "0.26 eV (49%)"}, "vibrations": "estimated", "desorption": {"log10_prefactor_per_second_at_250_C": 16.4, "log10_rate_constant_per_second": {"r²SCAN+rVV10": [11.4, 12.4, 13.0], "rev-vdW-DF2": ["at once", "at once", "at once"], "optB88-vdW": [9.9, 11.1, 12.0]}}}, "notes_on_the_results": {"doubts": ["The whole precursor binds more strongly once it has entered between the inhibitors, which is listed as a reaction."]}}, "Si₃N₄": {"note": "These take the layer as given, though r²SCAN+rVV10 doesn't show it to stay at 150 or 350 °C.", "not_searched": ["No attack on the inhibitor was searched, since none of the usual sorts suits it and this precursor."], "whole_molecule": {"held_by": "hydrogen bonding of its O to the face's H", "shortest_distances_Å": {"its O to the face's H": 2.18}, "height_of_its_Mo_above_the_undisturbed_layer's_highest_heavy_atom_Å": -0.1, "bader_charge_of_the_bound_molecule_e": -0.04, "binding_energy_eV": {"r²SCAN+rVV10": -0.59, "rev-vdW-DF2": -0.47, "optB88-vdW": -0.77, "HSE06-D3(BJ)": -0.7, "ωB97M-V": -0.67, "spread": "0.30 eV (51%)"}, "vibrations": "estimated", "desorption": {"log10_prefactor_per_second_at_250_C": 16.4, "log10_rate_constant_per_second": {"r²SCAN+rVV10": [10.7, 11.8, 12.5], "rev-vdW-DF2": [12.1, 13.0, "at once"], "optB88-vdW": [8.6, 10.1, 11.1], "HSE06-D3(BJ)": [9.4, 10.7, 11.6], "ωB97M-V": [9.7, 11.0, 11.9], "spread": [3.5, 2.9, null]}}}, "fastest_reaction_by_r²SCAN+rVV10_at_250_C": {"equation": "Mo(CO)₆ → Mo(CO)₅* + CO", "sort": "loss of its CO to the gas", "lengths_at_its_top_Å": {"Mo–C, parting": 2.81, "Mo–N, forming": 2.97}, "reaction_energy_with_the_by_product_in_the_gas_eV": {"r²SCAN+rVV10": 0.08, "rev-vdW-DF2": 0.23, "optB88-vdW": -0.02, "HSE06-D3(BJ)": -0.06, "ωB97M-V": -0.06, "spread": "0.29 eV"}, "vibrations": "calculated and estimated", "log10_prefactor_per_second_at_250_C": 12.2}, "other_reactions": [{"equation": "Mo(CO)₆ → MoC₆O₆(NH₂)*, with what it took from the face in brackets", "r²SCAN+rVV10": {"reaction_energy_eV": -0.79}}]}}, "comparison": {"about": "These are calculated steps on ideal slabs, and no forecast of whether or where a film grows, even where the methods agree. A rule that we built on such steps called 22 of 50 published cases of selective deposition rightly (44%), where always saying “no selectivity” gets 25. What follows comes from the same states as the rates above. The precursor's uptake is how often an empty site gains it for at least a second. Where the bound molecule stays that long, every collision is assumed to count, less any that a calculated saddle before that state turns back. Otherwise it's the collisions times the chance of its likeliest reaction that leaves its central atom there. It has a range where a product can fall back or carry that atom off, or where the whole molecule, if it ignored its neighbours, would fill most sites but leaves within a second, as the further step that uses that state up takes a second or no time. Where r²SCAN+rVV10 has a by-product leave within that second, its calculated exit is the further step, and gives no range. By our own criterion the inhibitor stays where a lone molecule takes the layer's form within 100 s at 100 Pa, and then can't return to the gas within a second. A form that loses an H to a metal, or an acidic one to a bare metallic nitride's N or a metal's adsorbed O (whose hop to the metal is assumed), stays instead unless it's over 0.2 eV uphill in free energy, with that H adsorbed or gone as H₂ at 0.1 Pa, and always where we lack the H's energy. The layer is then taken to be complete, unless heat removes one of its molecules, or takes one over the top of a scission on a metal (other than a β hydrogen's), within a second, which may only thin it, and the precursor then has no rate. Nor has it where a form that wouldn't last crosses such a top, or loses one of two fragments other than H, sooner than it returns to the gas. Otherwise, where no form stays the surface is taken to be clean, though a few molecules may still break there, and where only another form does, whose layer wasn't calculated, the precursor has no rate. A layer is full by our own cut-off on what a further molecule gains, and a missing molecule's site is as it was before the inhibitor came. Further bonds, cross-links and reactions of a molecule's leftover ligands are left out, and only a few sorts of loss were searched. A form that has given off a by-product is assumed not to return, though on a hydroxylated oxide it might, by taking a neighbouring OH's proton.", "the_inhibitor's_fate": {"Mo(110)": {"r²SCAN+rVV10": ["stays but loses a further H", "thins or decomposes", "thins or decomposes"], "rev-vdW-DF2": ["stays but loses a further H", "thins or decomposes", "thins or decomposes"], "optB88-vdW": ["stays but loses a further H", "thins or decomposes", "thins or decomposes"]}, "Si₃N₄": {"r²SCAN+rVV10": ["reacts too slowly to stay", "stays but may not fill its layer", "doesn't stay"], "rev-vdW-DF2": ["reacts too slowly to stay", "reacts too slowly to stay", "doesn't stay"], "optB88-vdW": ["stays but may not fill its layer", "stays but may not fill its layer", "doesn't stay but may change the face"], "HSE06-D3(BJ)": ["reacts too slowly to stay", "reacts too slowly to stay", "doesn't stay"], "ωB97M-V": ["reacts too slowly to stay", "reacts too slowly to stay", "doesn't stay"]}}, "log10_of_the_precursor's_uptake_on_Mo(110)_over_that_on_Si₃N₄": {"without the inhibitor": {"r²SCAN+rVV10": [11.8, 10.3, 9.3], "rev-vdW-DF2": [13.2, 11.5, 10.3], "optB88-vdW": [10.4, 9.2, 8.4], "spread": [2.8, 2.3, 1.9]}}, "at_250_C": {"the inhibitor": "By r²SCAN+rVV10, on Mo(110) the inhibitor thins or decomposes, and on Si₃N₄ it stays but may not fill its layer. On Mo(110) heat breaks up a better-held molecule of the layer in very roughly 10^-1 s (C₄H₁₀N* → C₄H₉* + HN*, -0.6 eV), though its fragments may rejoin. What that leaves can differ from the calculated gap. On Si₃N₄ heat removes a better-held molecule of the layer in very roughly 10^2 s (C₄H₁₁N* → C₄H₈ + H₂N* + H*, +0.4 eV), which may only thin it, as it's crowded. What that leaves can differ from the calculated gap. On Si₃N₄ the full layer's free energy is about 0.9 eV a cell above that of the clean face, so it may not fill. On Si₃N₄ the layer that we call full hides only 51% of the face, not counting any groups of the face's own. On Si₃N₄ no rate is given for the layer's loss by H₂. By rev-vdW-DF2, HSE06-D3(BJ) and ωB97M-V, on Si₃N₄ it reacts too slowly to stay.", "without the inhibitor": "By r²SCAN+rVV10, on Mo(110) the precursor binds by 5.4 eV and stays, and is assumed to be taken up at every collision, which is an upper limit, as any barrier on its way in is left out. On Mo(110) its bound state already has a bond far longer than in the gas, and so is partly reacted. On Si₃N₄ the precursor is taken up by reacting (Mo(CO)₆ → Mo(CO)₅* + CO), at about 10^-6 s⁻¹. Its calculated uptake is at least tenfold faster on Mo(110) by all 3 methods."}}, "run_times": {"about": "Measured hours of all the calculations that this pair draws on, most of which other records share. A card is a GPU.", "programs": ["dft", "dft", "PET-MAD-S 1.6.0", "simple-dftd3 1.7"], "r²SCAN+rVV10": {"core_hours": 2191.05}, "rev-vdW-DF2": {"core_hours": 212.72}, "optB88-vdW": {"core_hours": 184.14}, "HSE06-D3(BJ)": {"core_hours": 21.37, "card_hours": 0.12}, "ωB97M-V": {"core_hours": 96.66, "card_hours": 0.19}, "searches, and other runs": {"core_hours": 768.5, "card_hours": 0.28}}}